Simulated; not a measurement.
{"formula": "Co8Ni", "space_group": "I4/mmm", "property": "magnetic moments under pressure", "method": {"name": "r²SCAN, from cells of slightly less and more volume with the shape and atoms relaxed, at 0 K", "program": "dft", "known_error": "In our tests of r²SCAN on three strongly magnetic metals, the net moment's fall with pressure was within 12% of the measured one in two of them, but three times too small in YFe₂, and in 29 crystals whose d ln m/d ln V was 1 or more, another meta-GGA found no magnetic order in half, and typically differed by a factor of two in the rest."}, "notes": ["The remaining notes are on the crystal's structure and ground state.", "r²SCAN puts the magnetic metals Cr, Fe and Co too low in energy beside many of their compounds, so one that has been made can seem unstable, most of all where that element is among its competing phases.", "r²SCAN can give a metal moments that are too large, or that the real one lacks, and can choose the wrong order."], "structure": {"cell": {"a": 7.453, "c": 3.506}, "sites": [["Co", "8h", 0.3335, 0.3335, 0], ["Co", "8i", 0.3328, 0, 0], ["Ni", "2a", 0, 0, 0]], "relaxed_in": "r²SCAN", "starting_structure": "a calculated one from the Alexandria database"}, "values": {"log_moment_slope_with_log_volume": 0.49, "hydrostatic_bulk_modulus_GPa": 202}, "ground_state": {"method": "r²SCAN", "program": "dft", "energy_above_hull_meV_per_atom": 18, "magnetic_order": "ferromagnetic"}, "notes_on_the_results": {"notes": ["With 2% less and more volume (steps of 0.02 in ln V), and the shape and atoms relaxed, in the same magnetic order, the pressure changes by +4.16 and −3.91 GPa, which is a bulk modulus of 202 GPa. Each 1% of volume changes a by 0.36% and c by 0.29%.", "The integral of the spin density's size, which is 1.97 μB per atom, changes by −1.10% when squeezed and by +0.87% when stretched, so d ln m/d ln V is 0.49. The net moment changes by −0.173 and +0.122 μB per formula unit."]}, "run_times": {"this_property": ["r²SCAN relaxation in a fixed cell, 5 runs (9 atoms, 1,029 k-points, spin-polarised): from 16 s (1 step) to 28 s (3 steps) on 16 vCPUs (AMD EPYC), summing to 2.0 min."]}}